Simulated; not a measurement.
{"formula": "Cs2NpI2Br4", "space_group": "I4/mmm", "property": "magnetic ground state among collinear orders", "method": {"name": "r²SCAN+rVV10", "program": "dft", "known_error": "On compounds of Ce, Yb and the actinides in our tests, it told rightly whether a magnet has a net moment or is an antiferromagnet in 29 of 41, and gave moments to 30 of 43 that have no magnetic order."}, "notes": ["The moments are spins alone, and a site's is that within a sphere whose radius is about 0.4 of its atom's shortest bond.", "A partly filled 5f shell has several states in r²SCAN, and a calculation can end in one that is up to 0.1 eV per atom above the lowest, with another gap and another ranking of the magnetic orders.", "The moments on neptunium are the spins alone, without the orbital moment, which opposes the spin and is usually as large or larger. The real moments on neptunium, and their order, may be quite different, or they may vanish.", "r²SCAN puts the filled 5f levels of neptunium too high and the empty ones too low, so the real gap may be much wider than r²SCAN's, as it was by 1.5 to 2 eV in our tests of three dioxides.", "The ground state leaves out spin–orbit coupling, which may narrow its gap."], "caution": "Some of these results are doubtful; see the notes after them.", "values": {"magnetic_order": "ferromagnetic", "kind_of_order_is_decided_in_this_method": false, "net_moment_μB_per_formula_unit": 3.0, "magnetisation_T": 0.097, "site_moments_μB": {"Np": 2.99, "I": -0.04}, "list_of_orders": [{"order": "spins opposed in all of the Np–Np pairs at 7.96 Å and half at 7.99 Å", "energy_meV_per_magnetic_atom": -668}, {"order": "spins opposed in half of the Np–Np pairs at 7.96 Å and half at 7.99 Å", "energy_meV_per_magnetic_atom": -499}, {"order": "spins opposed in none of the Np–Np pairs at 7.96 Å and all at 7.99 Å", "energy_meV_per_magnetic_atom": -0.5}, {"order": "parallel spins", "energy_meV_per_magnetic_atom": 0}]}, "structure": {"cell": {"a": 7.962, "c": 11.341}, "sites": [["Cs", "4d", 0, 0.5, 0.25], ["Np", "2a", 0, 0, 0], ["I", "4e", 0, 0, 0.2639], ["Br", "8h", 0.2445, 0.2445, 0]], "relaxed_in": "r²SCAN+rVV10", "starting_structure": "a calculated one from the Alexandria database"}, "ground_state": {"method": "r²SCAN+rVV10", "program": "dft", "energy_above_hull_meV_per_atom": 6}, "notes_on_the_results": {"notes": ["By their coarse meshes of k-points, the list's energies can be several meV off.", "The magnetic order is undecided, since the states that were compared may fill their orbitals differently. The values are for the one that ends lowest.", "This is the lowest state found from five collinear starts. The list's distances and energies, per Np, are from rougher runs with fewer k-points, on the structure relaxed from parallel spins. With the two compared states relaxed and with the full k-points, the best other state lies 656 meV per Np higher. The list leaves out the state without moments, which lies at +1769.", "The rougher runs and the final ones disagree by far more than their k-points explain, so they probably reached different fillings of the orbitals. So the differences from parallel spins in the list aren't couplings of the spins, and the order is in doubt.", "Its bands and formation energy have no values with spin–orbit coupling, since the further runs for that didn't find the crystal's gap again, even without the coupling.", "The sizes of their spin moments in μB with the coupling, and in brackets without it, are: Np 2.84 (3.11), net 2.89 (3.00) per formula unit."]}}